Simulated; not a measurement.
{"material": "Ruddlesden–Popper Sr₂TiO₄ with 2 Ba for Sr in 4 formula units, in the lowest arrangement found, stress-free", "wanted": "its permittivity, soft modes and gap, as a capacitor's dielectric", "series": ["Ruddlesden–Popper Sr₂TiO₄ with n times 1 Ba for Sr, in the lowest arrangement found, stress-free: the share changes", "Ruddlesden–Popper Sr₂TiO₄ with 2 M for Sr in 4 formula units, in the lowest arrangement found, stress-free: M changes"], "method": "Plane-wave PAW DFT in VASP 6.6.1 (a patched build, r10), at 0 K and without spin, in a neutral periodic cell, Sr₆Ba₂Ti₄O₁₆. It has a cutoff of 600 eV, mostly the GW potentials, a correction for Pulay stress, and 8 k-points, moved a quarter of a step off Γ. The learned potential PET-MAD relaxed all 5 distinct arrangements of the added and missing atoms. It then searched for distortions from 184 shaken starts, and PBEsol relaxed its lowest 5 minima and went on from the lowest. The arrangements had two searches, of which the second and longer favoured symmetric ones, and replaced the first only if PBEsol put it 3 meV per formula unit lower. As the cell repeats, its added Ba atoms form endless rows of sites under 4 Å apart. Each functional relaxed the atoms and the lattice itself, and went on downhill wherever a vibration at Γ was unstable, alone or with a strain, whose stiffness was taken from the learned potential. So only distortions with this cell's period were tried. Force constants are by central differences: along all 81 directions in PBEsol, and along the soft and polar ones (17 in r²SCAN+rVV10 and 19 in the LDA) in the others, with PBEsol's between the rest. Optical permittivities and Born charges are by perturbation theory, which VASP doesn't have for meta-GGAs. So each permittivity that is labelled r²SCAN+rVV10 has that functional's structure and forces, but PBEsol's optical part and Born charges on that structure. For fields of 1 MV/cm, the atoms are relaxed at fixed strain under the field's forces on their zero-field Born charges, with the symmetry that the field leaves. Gaps are on a finer mesh through Γ. A hybrid's is for the r²SCAN+rVV10 structure, as PBEsol's gap there plus the hybrid's change from it on a coarse mesh. The dielectric-dependent hybrid is PBE0 with its share of exact exchange set to 1 over PBEsol's mean optical permittivity there.", "definitions": "Permittivities are relative and at fixed strain, for one domain with classical ions at 0 K, and have no part from moving walls, hopping defects or carriers. a, b and c are the conventional axes of the ideal Ruddlesden–Popper structure, as this cell deforms them. Where it shears them, values along a, b and c are along the three perpendicular directions that lie nearest to them. A mean is a third of the trace. A numerical range is for every force constant being 0.1 eV/Å² stiffer or softer, and a permittivity is given as over a value where a direction that carries a dipole is too flat to resolve. The permittivity between two fields is the change in electric displacement over the change in field, each applied to the relaxed cell. An axis's soft mode is the lowest transverse vibration that gives at least a tenth of the ions' permittivity along it, or else the one that gives most. Where several give about a tenth, a slight change in the forces can change which that is. A negative frequency is an imaginary one. A polar distortion is one that allows a polarisation which the ions on their ideal sites wouldn't, and may be only a dopant's off-centring. Shifts are from the nearest ideal sites, less the anions' mean shift. Their polarisation has no part from the electrons, and includes that of the atoms that move around a dopant or vacancy, which isn't ferroelectricity. Space groups hold within 0.012 Å, and coordinations are Hoppe's effective ones. A cell's framework is the bonds of the cations on Ti's sites, up to 1.3 times each one's mean length. The cell counts as its phase while it keeps most of the ideal framework's bonds, gains few others, and keeps roughly its shape, so it may be tilted, distorted, or rebuilt around a dopant.", "known_errors": ["Against measurements, where the first method is judged by marks that were set beforehand. In these checks alone, a cell with any polar distortion counts as having a 1/ε of 0, since none of the measured crystals is ferroelectric.", "1/ε of titanates and KTaO₃ at room temperature, in r²SCAN+rVV10, PBEsol and the LDA: 5 values are off by a mean 46%, 61% and 32%, or with signs −43%, −61% and −12% (mark 20%). That misses. Scored again afterwards, with each polar cell's own permittivity: 5 values are off by a mean 36%, 42% and 32%, or with signs −33%, −41% and −12%.", "1/ε of rutile, titanates and BaZrO₃ under 50 K, in r²SCAN+rVV10, PBEsol and the LDA: 6 values are off by a mean 32%, 49% and 31%, or with signs −27%, −49% and −2.7% (mark 20%). That misses.", "1/ε between undoped oxides or their axes, in r²SCAN+rVV10, PBEsol and the LDA: 20 changes are off by 23%, 24% and 26% of their mean size (mark 50%); the sign is right in 20, 20 and 20 of 20 (mark 80%). That passes. Scored again afterwards, with each polar cell's own permittivity: 20 changes are off by 24%, 26% and 26% of their mean size; the sign is right in 20, 19 and 20 of 20.", "1/ε with doping or alloying, in rutile, perovskites and MgO, where Al in rutile has only a sign, in r²SCAN+rVV10, PBEsol and the LDA: 7 changes are off by 132%, 122% and 136% of their mean size (mark 50%); the sign is right in 8, 5 and 7 of 10 (mark 80%). That misses. Scored again afterwards, with each polar cell's own permittivity: 7 changes are off by 62%, 72% and 63% of their mean size; the sign is right in 8, 6 and 7 of 10.", "Whether a crystal, alloy or strained film is ferroelectric when cold, in r²SCAN+rVV10, PBEsol and the LDA: it's right in 17, 15 and 17 of 19 (mark 80%). That passes.", "SrTiO₃'s permittivity between ±1 MV/cm at room temperature, from a fit that is probably extrapolated, and which of two directions in rutile a field lowers more, in r²SCAN+rVV10, PBEsol and the LDA: 1 value is off by 39%, 54% and 17%, or with signs 39%, 54% and 17% (mark 30%); the sign is right in 1, 1 and 1 of 1 (mark 100%). That misses.", "Undoped oxides' soft modes at room temperature, in r²SCAN+rVV10, PBEsol and the LDA: 11 values are off by a mean 17%, 27% and 15%, or with signs −14%, −27% and −9% (mark 15%). That misses.", "Undoped oxides' lattice constants at room temperature, in r²SCAN+rVV10, PBEsol and the LDA: 12 values are off by a mean 0.2%, 0.3% and 1.2%, or with signs −0.2%, −0.3% and −1.2% (mark 0.5%). That passes.", "Undoped oxides' optical permittivity, which for the first method is PBEsol's on its structure, in r²SCAN+rVV10, PBEsol and the LDA: 7 values are off by a mean 15%, 16% and 15%, or with signs 15%, 16% and 15% (mark 10%). That misses.", "Undoped oxides' gaps, mostly optical ones, in HSE06, the dielectric-dependent hybrid, r²SCAN+rVV10, PBEsol and the LDA: 18 values are off by a mean 8%, 6%, 29%, 42% and 40%, or with signs −2.6%, 3.0%, −29%, −42% and −40% (mark 10%); 11 changes are off by 38%, 20%, 38%, 48% and 43% of their mean size (mark 50%); the sign is right in 10, 11, 10, 9 and 10 of 11 (mark 80%). That passes.", "A ferroelectric cell's permittivity is that of one frozen domain. So a dopant or strain that makes it more polar can lower it here, and yet raise it at room temperature, by bringing the Curie point nearer. No such permittivity has a check against measurements.", "A finer k-mesh moved a soft mode's force constant by up to 0.1 eV/Å² in rutile, anatase and SrTiO₃, which is about 3% of a permittivity of 100, and 30% of one of 1,000. Equivalent axes can differ by as much. Four cases were repeated whole on finer meshes, which moved their gaps by under 1%.", "In the first 63 repeats in Quantum ESPRESSO, with other potentials, PBEsol's 1/ε differed by a median 3%. Soft crystals differed more: KTaO₃'s permittivity was about 330 here and 2,500 there, and BaO's 109 and 75.", "A doped cell is one arrangement, and not an average over them. So the arrangement, and the cell's shape, can decide the sign of a change, and of a trend with the share.", "The learned potential slightly favours polar forms. Of the first 135 cells that were searched again from another seed, two ended lower, by 1 and 4 meV per formula unit. "], "static_permittivity_along_a_b_c": {"r²SCAN+rVV10": [107, 107, 20.4], "PBEsol": [142, 142, 21.4], "LDA": [94.2, 94.2, 19.8]}, "mean_static_permittivity": {"r²SCAN+rVV10": 78.0, "PBEsol": 102, "LDA": 69.4}, "principal_static_permittivities": {"r²SCAN+rVV10": [20.4, 103, 111], "PBEsol": [21.4, 135, 149], "LDA": [19.8, 90.4, 98.1]}, "optical_permittivity_along_a_b_c": {"PBEsol on the r²SCAN+rVV10 structure": [5.2, 5.2, 4.88], "PBEsol": [5.19, 5.19, 4.9], "LDA": [5.21, 5.21, 4.92]}, "along b (the most polarisable axis in PBEsol)": {"static_permittivity's_numerical_range": {"r²SCAN+rVV10": [100, 115], "PBEsol": [128, 159], "LDA": [88.1, 102]}, "permittivity_between_fields_of_±1_MV_per_cm": {"r²SCAN+rVV10": 91.9, "PBEsol": 110, "LDA": 85.1}, "polarisation_gained_in_each_field_uC_per_cm2": {"r²SCAN+rVV10": [8.05, 8.05], "PBEsol": [9.67, 9.67], "LDA": [7.45, 7.45]}, "energy_stored_in_each_field_J_per_cm3": {"r²SCAN+rVV10": [3.75, 3.75], "PBEsol": [4.31, 4.31], "LDA": [3.52, 3.52]}}, "soft_mode_along_a_b_c_per_cm": {"r²SCAN+rVV10": [105, 105, 211], "PBEsol": [76, 76, 203], "LDA": [92, 92, 214]}, "its_share_of_the_ions'_permittivity": {"r²SCAN+rVV10": [0.28, 0.28, 0.37], "PBEsol": [0.15, 0.15, 0.38], "LDA": [0.11, 0.11, 0.37]}, "the_cell's_lowest_and_highest_optical_vibration_per_cm": {"PBEsol": [58, 788]}, "gap_eV": {"r²SCAN+rVV10": 2.35, "PBEsol": 1.94, "LDA": 1.92, "HSE06": 3.48, "dielectric-dependent hybrid": 3.73}, "dielectric-dependent_hybrid's_share_of_exact_exchange": 0.196, "space_group": {"r²SCAN+rVV10": "Pmma", "PBEsol": "Pmma", "LDA": "Pmma"}, "a_b_c_A": {"r²SCAN+rVV10": [3.907, 3.907, 12.751], "PBEsol": [3.901, 3.901, 12.686], "LDA": [3.864, 3.864, 12.566]}, "angles_deg": {"r²SCAN+rVV10": [90.0, 90.0, 90.0], "PBEsol": [90.0, 90.0, 90.0], "LDA": [90.0, 90.0, 90.0]}, "volume_per_formula_unit_A3": {"r²SCAN+rVV10": 97.32, "PBEsol": 96.52, "LDA": 93.79}, "mean_polar_shift_of_Ti_along_a_b_c_A": {"r²SCAN+rVV10": [0.0, 0.0, 0.0], "PBEsol": [0.0, 0.0, 0.0], "LDA": [0.0, 0.0, 0.0]}, "mean_angle_at_the_anions_that_join_octahedra_deg": {"r²SCAN+rVV10": 179.1, "PBEsol": 179.1, "LDA": 179.1}, "what_explains_them_in_r²SCAN+rVV10": {"by_element": {"Sr": {"mean_bond_A": 2.678, "shortest_bond_A": 2.457, "coordination": 8.7, "largest_shift_A": 0.06, "mean_PBEsol_born_charge_along_a_b_c_e": [2.4, 2.4, 2.7]}, "Ba": {"mean_bond_A": 2.747, "shortest_bond_A": 2.618, "coordination": 8.9, "largest_shift_A": 0.06, "mean_PBEsol_born_charge_along_a_b_c_e": [2.65, 2.65, 2.93]}, "Ti": {"mean_bond_A": 1.962, "shortest_bond_A": 1.95, "coordination": 6.0, "largest_shift_A": 0.08, "mean_PBEsol_born_charge_along_a_b_c_e": [6.95, 6.95, 5.12]}, "O": {"largest_shift_A": 0.1, "mean_PBEsol_born_charge_along_a_b_c_e": [-2.97, -2.97, -2.66]}}, "framework's_bonds": {"ideal": 24, "lost": 0, "new": 0}, "valence_edge": {"over_the_mean_potential_at_the_oxygen_cores_eV": 121.87, "elements'_shares": {"O": 0.95}}, "conduction_edge": {"over_the_mean_potential_at_the_oxygen_cores_eV": 124.22, "elements'_shares": {"Ti": 0.95}}}, "changes": {"from": "Ruddlesden–Popper Sr₂TiO₄, stress-free", "1000 over the mean static permittivity": {"r²SCAN+rVV10": -6.0, "PBEsol": -5.6, "LDA": -5.1, "methods_agree_on_the_sign": "yes"}, "the permittivity between fields of ±1 MV/cm along the most polarisable axis": {"r²SCAN+rVV10": 24.5, "PBEsol": 27.9, "LDA": 19.3, "methods_agree_on_the_sign": "yes"}, "the gap, in eV": {"r²SCAN+rVV10": -0.08, "PBEsol": -0.06, "LDA": -0.07, "HSE06": -0.07, "dielectric-dependent hybrid": -0.09, "methods_agree_on_the_sign": "yes"}}, "r²SCAN+rVV10_structure": {"cell_A": [[3.907, 3.907, 0.0], [3.907, -3.907, 0.0], [0.0, 0.0, -12.751]], "fractional_positions": {"Sr": "0.0000 0.5000 0.1464; 0.5000 0.0000 0.1471; 0.5000 0.0000 0.8600; 0.0000 0.0000 0.6400; 0.0000 0.0000 0.3529; 0.5000 0.5000 0.3536", "Ba": "0.0000 0.5000 0.8526; 0.5000 0.5000 0.6474", "Ti": "0.0000 0.5000 0.4937; 0.5000 0.0000 0.4947; 0.0000 0.0000 0.0053; 0.5000 0.5000 0.0063", "O": "0.0000 0.5000 0.6472; 0.0000 0.5000 0.3391; 0.2485 0.2475 0.4943; 0.0000 0.0000 0.1594; 0.0000 0.0000 0.8451; 0.5000 0.0000 0.6549; 0.5000 0.0000 0.3406; 0.2515 0.2475 0.0057; 0.2485 0.7525 0.4943; 0.2515 0.7525 0.0057; 0.7515 0.2475 0.4943; 0.7515 0.7525 0.4943; 0.5000 0.5000 0.1609; 0.5000 0.5000 0.8528; 0.7485 0.7525 0.0057; 0.7485 0.2475 0.0057"}}, "run_times": ["a search with the learned potential PET-MAD (28 atoms): 93 s on 16 vCPUs (AMD EPYC).", "a search with the learned potential PET-MAD (28 atoms): 104 s on 32 vCPUs (Intel Xeon).", "PBEsol relaxation in VASP, 6 runs (28 atoms): 303 to 400 s each on 16 vCPUs (AMD EPYC).", "PBEsol forces on displaced atoms in VASP, 2 runs (28 atoms): 1,049 to 1,054 s each on 16 vCPUs (Intel Xeon).", "r²SCAN+rVV10 relaxation in VASP (28 atoms): 1,148 s on 16 vCPUs (AMD EPYC).", "PBEsol permittivity and Born charges by perturbation theory in VASP, 2 runs (28 atoms): 986 to 1,190 s each on 16 vCPUs (AMD EPYC).", "r²SCAN+rVV10 forces on displaced atoms in VASP, 3 runs (28 atoms): 732 to 1,063 s each on 16 vCPUs (AMD EPYC).", "r²SCAN+rVV10 relaxation under constant forces in VASP (28 atoms): 1,149 s on 16 vCPUs (AMD EPYC).", "r²SCAN+rVV10 levels on a fine mesh in VASP (28 atoms): 543 s on 16 vCPUs (AMD EPYC).", "PBEsol relaxation under constant forces in VASP (28 atoms): 376 s on 16 vCPUs (AMD EPYC).", "PBEsol levels on a fine mesh in VASP, 2 runs (28 atoms): 307 to 319 s each on 16 vCPUs (AMD EPYC).", "LDA relaxation in VASP (28 atoms): 350 s on 16 vCPUs (AMD EPYC).", "LDA forces on displaced atoms in VASP, 3 runs (28 atoms): 150 to 910 s each on 16 vCPUs (AMD EPYC).", "LDA permittivity and Born charges by perturbation theory in VASP (28 atoms): 1,015 s on 16 vCPUs (AMD EPYC).", "LDA relaxation under constant forces in VASP (28 atoms): 251 s on 16 vCPUs (AMD EPYC).", "LDA levels on a fine mesh in VASP (28 atoms): 182 s on 16 vCPUs (Intel Xeon).", "HSE06 single point in VASP (28 atoms): 988 s on 32 vCPUs (Intel Xeon).", "dielectric-dependent hybrid single point in VASP (28 atoms): 1,144 s on 32 vCPUs (AMD EPYC)."]}